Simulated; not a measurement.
{"formula": "HfTi6Sn4", "space_group": "R-3m", "property": "surface energy and work function", "of": {"face": "(1 0 -1 1)", "termination": "half a plane of Hf, with TiSn at 0.58 Å beneath it as cut"}, "method": {"name": "r²SCAN on a slab", "program": "dft", "known_error": "In our r²SCAN tests on four faces of Fe and Ni, work functions were 0.25 to 1.0 eV too low, and Fe's mean surface energy matched measurement; other magnets' are untested."}, "notes": ["The surface stress is rough: in our test on one face of a metal, it went from 0.8 to 1.9 N/m with the mesh and the thickness.", "The moments are sizes, for each element's outermost atoms, however deep those lie. Each is within a sphere whose radius is about 0.4 of its atom's shortest bond, so a change in that bond at the face changes the value by that alone.", "The cut leaves half of one plane on each side, and a face that ends in a whole plane can have very different values.", "The cut breaks 18.2 Ti–Sn (2.85 to 2.90 Å), 9.1 Hf–Sn (2.83 to 3.31 Å), 9.1 Ti–Ti (2.94 Å) and 2.3 Sn–Sn (3.31 Å) bonds per nm², for the two new faces together.", "The slab is bare and stoichiometric. A learned potential (PET-OMat) chose its cut and starting positions, from which r²SCAN relaxed it. A reconstruction may have been missed, and no other thickness was tried.", "The values leave out spin–orbit coupling.", "The remaining notes are on the crystal's structure and ground state.", "r²SCAN can give a metal moments that are too large, or that the real one lacks, and can choose the wrong order."], "caution": "Some of these results are doubtful; see the notes after them.", "structure": {"cell": {"a": 5.727, "c": 22.515}, "sites": [["Hf", "3a", 0, 0, 0], ["Ti", "18h", 0.1622, 0.8378, 0.439], ["Sn", "6c", 0, 0, 0.1259], ["Sn", "6c", 0, 0, 0.332]], "relaxed_in": "r²SCAN", "starting_structure": "a calculated one from the Open Quantum Materials Database", "slab": {"atoms": 66, "thickness_A": 14.5, "surface_cell": {"a": 5.73, "b": 15.37, "gamma": 90.0}}}, "values": {"surface_energy_J_per_m2": 1.53, "work_function_eV": 4.07, "tensile_surface_stress_averaged_over_directions_N_per_m": 0.3, "outer_atoms_move_out_from_slab_middle_A": {"Hf": -0.72}, "moment_within_spheres_of_topmost_atoms_μB": {"Ti": {"least": 0.75, "greatest": 1.37}}, "their_moment_within_spheres_in_the_crystal_μB": {"Ti": 0.7}}, "ground_state": {"method": "r²SCAN", "program": "dft", "energy_above_hull_meV_per_atom": 14, "magnetic_order": "antiferromagnetic", "kind_of_order_is_decided_in_this_method": false}, "notes_on_the_results": {"notes": ["The slab was started in the crystal's magnetic order, and no other was tried, but the spins of some Ti atoms near a face turned over.", "Another cut of this face gives 1.56 J/m², as the mean of its two sides.", "The remaining notes are on the crystal's structure and ground state.", "The magnetic order is undecided, since the lowest states are too close to rank with confidence."]}, "run_times": {"this_property": ["The learned potential PET-OMat, first guess at the structure, which DFT may not use (22 atoms): 7 s on 4 vCPUs (AMD EPYC).", "The learned potential PET-OMat, screening and relaxations of candidate slabs, 4 runs (at most 96 atoms): from 47 s (1 face) to 2.6 min (10 faces) on 16 vCPUs, summing to 5.3 min.", "r²SCAN relaxation in a fixed cell, 4 runs (spin-polarised, cell with vacuum): from 38 s (22 atoms, 49 k-points, 4 steps) to 29 min (66 atoms, 21 k-points, 8 steps) on 16 vCPUs, summing to 41 min.", "r²SCAN single point, 7 runs (spin-polarised): from 42 s (22 atoms, 100 k-points, cell with vacuum) to 13 min (66 atoms, 40 k-points, cell with vacuum) on 16 vCPUs, summing to 38 min.", "Together these used 23 vCPU-hours.", "These runs were for 4 cuts of its faces together."]}}